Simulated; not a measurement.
{"material": "Fm-3m DyH₂(111) on P6/mmm LaCu₂(0001)", "family": "joints between two conductors", "design": {"substrate": "LaCu2", "film": "DyH2", "fit": 1}, "method": "One abrupt interface between two stoichiometric slabs in vacuum, at 0 K, with the film strained to the substrate. Indices are on the axes of each space group's standard setting. Each crystal was relaxed beforehand in r²SCAN+rVV10 in VASP. The learned potential PET-MAD ranked its faces and endings, and with D3 chose the arrangement, and but for magnetic metals and some other magnets set the film's thinning and inner displacements and each slab's far face, which DFT holds as they are. r²SCAN+rVV10 in our DFT code (PAW, 480 eV, dipole correction) relaxed up to 6 Å on each side of the interface, and the same atoms of each slab alone, for up to three pairs of endings. The values are those of the pair with the highest work of separation less the cost of its two cuts, which is the potential's less what the bare slabs gain in DFT.", "check_against_measurements": {"summary": "The works were compared with published values for 30 pairs. The 6 pairs of solid elements, whose values rest on estimated surface energies, were 0.27 J/m² off (root mean square), but the 24 of a metal on a carbide, nitride or boride, mostly measured as liquid drops and then raised by 28% (the median by which the solid metals' calculated surface energies exceed their liquids' measured surface tensions), were 1.3 J/m² too high on average, and their differences hardly beat predicting none (1.15 against 1.26 J/m²). The work functions of 41 faces, nearly all of elements, were 0.31 eV off, and 0.11 eV too low on average. Works between other compounds, and the distance, are unchecked. About a fifth of the library was added after this comparison: most of its magnets, ordered alloys and semimetals, every crystal of over 24 atoms, and those with Pr, Nd or a noble gas.", "properties": {"work of separation": {"bar": "missed, with an error in a change of 1.18 J/m², against a bar of 0.45 and 1.44 for predicting no change", "least_change_taken_as_resolved": "1.45 J/m²"}, "contact potential": {"bar": "missed, with an error in a change of 0.41 eV, against a bar of 0.30 and 0.82 for predicting no change", "least_change_taken_as_resolved": "0.45 eV"}}}, "known_limit": "Where our DFT code holds a lanthanide's 4f shell in the core, it uses pslibrary's PAW files with an added f projector. That projector was set by agreement with VASP, so a repeat in VASP isn't wholly independent.", "warnings": ["The 4f electrons of Dy are held in the core, as for a trivalent atom, by pslibrary's PAW files with an added f projector that was set by agreement with VASP.", "Nothing tests how far the two crystals would react in time, or whether this interface could be grown. Other faces, endings or oxygen contents can give very different values."], "substrate": {"formula": "LaCu2", "space_group": "P6/mmm", "lattice_lengths_A": [4.283, 4.283, 3.848], "face": "(0001)", "cells_in_the_ending": 1, "outer_planes_before_relaxing": "Cu₂, La at 1.9 Å", "on_the_relaxed_bare_face": "each element's outermost atom lies at a depth of 0.0 Å for Cu and 1.8 Å for La", "bare_work_function_eV": 4.33}, "film": {"formula": "DyH2", "space_group": "Fm-3m", "lattice_lengths_A": [5.168, 5.168, 5.168], "face": "(111)", "cells_in_the_ending": 1, "outer_planes_before_relaxing": "H, Dy at 0.7 Å, H at 1.5 Å, H at 3.0 Å", "on_the_relaxed_bare_face": "each element's outermost atom lies at a depth of 0.0 Å for H and 0.9 Å for Dy", "note": "The lattice lengths are the unstrained crystal's, and the bare levels the strained film's.", "bare_work_function_eV": 2.91}, "fit": "4 cells of DyH₂(111) on 3 of LaCu₂(0001), with [1-10] along [1-100], in 47.7 Å² and 75 atoms; the film is strained by +1.5% and +1.5% in the plane and −0.4% along its normal", "values": {"work_of_separation_J_per_m2": 1.91, "shortest_distance_across_A": 1.7, "contact_potential_eV": -1.41}, "standard_errors": {}, "definitions": {"work_of_separation_J_per_m2": "The energy to part the interface into two relaxed slabs, with the film still strained.", "shortest_distance_across_A": "The shortest distance between an atom of the substrate and one of the film.", "contact_potential_eV": "The film's work function less the substrate's, on the bare faces that join."}, "search": ["the learned potential PET-MAD, with D3's dispersion, relaxed 32 placings of 2 pairs of endings, and has a work of separation of 2.11 J/m² for this one", "LaCu₂ ends, before relaxing and in one cell of its face, in Cu₂, La at 1.9 Å", "DyH₂ ends, before relaxing and in one cell of its face, in H, Dy at 0.7 Å, H at 1.5 Å, H at 3.0 Å", "the potential has no spin, and was given Y in place of Dy"], "other_endings": ["in the same DFT with LaCu₂ ending in La, Cu₂ at 1.9 Å, which ranks 0.90 J/m² behind: contact potential +0.17 eV and work of separation 1.01 J/m², with a bare work function of 2.75 eV for LaCu₂ and H–La nearest across (its joined cell's furthest atom, of La, moved 0.29 Å)"], "bonding": "shortest distance across 1.70 Å (H–Cu, the film's atom first); contacts within 1.17 times their covalent radii and 0.7 Å of both atoms' shortest: H–Cu 8.4 per nm² at 1.70–1.87 Å, Dy–Cu 8.4 per nm² at 3.10–3.14 Å", "structure": {"cell_A": [[0.0, 7.419, 0.0], [-6.425, -3.709, 0.0], [0.0, 0.0, 34.56]], "symbols": "La Cu Cu La Cu Cu La Cu Cu La Cu Cu La Cu Cu La Cu Cu La Cu Cu La Cu Cu La Cu Cu H Dy H H Dy H H Dy H H Dy H H Dy H H Dy H H Dy H H Dy H H Dy H H Dy H H Dy H H Dy H H Dy H H Dy H H Dy H H Dy H", "substrate_atoms": 27, "positions_from_the_learned_potential_A": [[-4.28, -0.01, 6.62], [-4.28, 2.47, 8.25], [-2.14, 1.23, 8.25], [-4.29, -0.01, 10.21], [-4.25, 2.46, 12.09], [-2.15, 1.23, 12.36], [-4.51, -0.07, 13.99], [-4.08, 2.38, 15.84], [-2.15, 1.26, 14.94], [-6.42, 3.7, 6.62], [-6.42, -1.24, 8.25], [-4.28, 4.94, 8.25], [-0.01, 7.41, 10.21], [-0.04, 2.44, 12.08], [-4.29, -2.47, 12.06], [-6.28, 3.55, 13.99], [-0.19, 2.31, 15.88], [-4.28, 4.95, 15.8], [-2.14, 3.7, 6.62], [-2.14, 6.18, 8.25], [-6.42, 1.23, 8.25], [-2.15, 3.7, 10.21], [-2.15, -1.2, 12.06], [-6.42, 1.23, 11.99], [-2.08, 3.94, 13.99], [-2.2, -0.96, 15.89], [-0.01, 4.96, 16.06], [-4.27, -2.42, 27.94], [-5.35, 3.13, 27.03], [-3.21, 3.14, 26.38], [-5.35, 3.13, 24.84], [-3.21, 3.13, 24.09], [-4.28, -2.43, 23.35], [-3.21, 3.13, 21.83], [-4.29, -2.44, 21.11], [-5.36, 3.13, 20.35], [-4.29, -2.44, 18.88], [-5.43, 3.18, 18.08], [-3.3, 3.07, 17.55], [-4.27, 1.29, 27.94], [-5.35, -0.58, 27.03], [-3.21, -0.57, 26.38], [-5.35, -0.58, 24.84], [-3.21, -0.58, 24.09], [-4.28, 1.28, 23.35], [-3.22, -0.58, 21.83], [-4.28, 1.28, 21.11], [-5.35, -0.57, 20.35], [-4.26, 1.3, 18.88], [-5.26, -0.55, 18.09], [-3.11, -0.63, 17.53], [-1.06, -0.57, 27.94], [-2.14, 4.99, 27.03], [-6.42, 1.28, 26.38], [-2.14, 4.99, 24.84], [-6.42, 1.27, 24.09], [-1.07, -0.58, 23.35], [-0.0, 4.98, 21.83], [-1.08, -0.58, 21.11], [-2.14, 4.98, 20.36], [-1.11, -0.58, 18.88], [-2.15, 4.88, 18.1], [-0.0, 4.98, 17.82], [-1.06, 3.14, 27.94], [-2.14, 1.28, 27.03], [-6.42, -2.43, 26.38], [-2.14, 1.28, 24.84], [-6.42, -2.44, 24.09], [-1.07, 3.13, 23.35], [-6.42, -2.44, 21.83], [-1.07, 3.12, 21.11], [-2.14, 1.27, 20.33], [-1.06, 3.09, 18.88], [-2.14, 1.28, 18.01], [-0.01, 1.38, 17.54]], "relaxed_positions_A": [[-4.28, -0.01, 6.62], [-4.28, 2.47, 8.25], [-2.14, 1.23, 8.25], [-4.29, -0.01, 10.21], [-4.23, 2.45, 12.11], [-2.14, 1.24, 12.38], [-4.54, -0.06, 14.04], [-4.03, 2.39, 15.93], [-2.14, 1.25, 14.93], [-6.42, 3.7, 6.62], [-6.42, -1.24, 8.25], [-4.28, 4.94, 8.25], [-0.01, 7.41, 10.21], [-0.05, 2.43, 12.12], [-4.29, -2.47, 12.08], [-6.25, 3.53, 14.03], [-0.21, 2.3, 15.94], [-4.29, 4.96, 15.86], [-2.14, 3.7, 6.62], [-2.14, 6.18, 8.25], [-6.42, 1.23, 8.25], [-2.15, 3.7, 10.21], [-2.16, -1.18, 12.11], [-6.43, 1.24, 12.01], [-2.08, 3.97, 14.04], [-2.19, -0.95, 15.93], [-0.01, 4.96, 16.17], [-4.28, -2.43, 27.93], [-5.35, 3.13, 27.02], [-3.21, 3.13, 26.37], [-5.36, 3.13, 24.83], [-3.21, 3.12, 24.07], [-4.29, -2.44, 23.34], [-3.21, 3.13, 21.83], [-4.29, -2.44, 21.12], [-5.37, 3.13, 20.37], [-4.29, -2.44, 18.88], [-5.44, 3.19, 18.13], [-3.31, 3.04, 17.53], [-4.28, 1.28, 27.93], [-5.35, -0.58, 27.02], [-3.21, -0.58, 26.37], [-5.36, -0.58, 24.83], [-3.21, -0.59, 24.07], [-4.29, 1.27, 23.34], [-3.22, -0.59, 21.83], [-4.27, 1.28, 21.12], [-5.35, -0.58, 20.37], [-4.27, 1.3, 18.9], [-5.26, -0.55, 18.14], [-3.1, -0.63, 17.53], [-1.06, -0.58, 27.93], [-2.14, 4.98, 27.02], [-6.43, 1.27, 26.37], [-2.14, 4.98, 24.83], [-6.43, 1.27, 24.07], [-1.07, -0.59, 23.34], [-0.0, 4.98, 21.83], [-1.09, -0.58, 21.12], [-2.14, 4.96, 20.38], [-1.11, -0.59, 18.9], [-2.16, 4.88, 18.14], [-0.01, 4.98, 17.88], [-1.06, 3.13, 27.93], [-2.14, 1.27, 27.02], [-6.43, -2.44, 26.37], [-2.14, 1.27, 24.83], [-6.43, -2.44, 24.07], [-1.07, 3.12, 23.34], [-6.42, -2.45, 21.83], [-1.07, 3.11, 21.12], [-2.14, 1.27, 20.34], [-1.05, 3.09, 18.9], [-2.15, 1.27, 18.07], [-0.03, 1.39, 17.55]], "largest_force_eV_per_A": 0.016}, "run_times": ["structure search with the learned potential PET-MAD and D3 (75 atoms): 104 s on 16 vCPUs (Intel Xeon).", "r²SCAN+rVV10 relaxation of a slab in our DFT code, 3 runs (27 to 75 atoms): 150 to 997 s each on 16 vCPUs (Intel Xeon).", "r²SCAN+rVV10 single point of a slab in our DFT code, 3 runs (27 to 75 atoms): 110 to 755 s each on 16 vCPUs (AMD EPYC, Intel Xeon).", "r²SCAN+rVV10 relaxation of a slab in our DFT code, 2 runs (48 to 75 atoms): 72 to 304 s each on 16 vCPUs (Intel Xeon).", "r²SCAN+rVV10 single point of a slab in our DFT code, 2 runs (48 to 75 atoms): 39 to 295 s each on 16 vCPUs (Intel Xeon)."]}